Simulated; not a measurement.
{"formula": "Si2ON2", "space_group": "Cmc2_1", "property": "lattice thermal conductivity", "of": {"temperature_K": 300}, "method": {"name": "the phonons' Boltzmann equation with three-phonon, four-phonon and isotope scattering, and wave-like tunnelling between branches, on forces from r²SCAN", "program": "The DFT code, phono3py 4.13 and FourPhonon 1.3, with our own scripts for the force constants", "known_error": "In our test of r²SCAN near 300 K on 44 crystals that are bonded in three dimensions, it lay typically 13% above single crystals' measured values and 50% above polycrystals', and one in ten was off by a factor of 2."}, "notes": ["The crystal is taken as perfectly ordered, and any mixing of its elements on one kind of site, as in a solid solution, would usually lower the conductivity, and greatly if their masses differ widely.", "The conductivity is a mean over directions, for the perfect lattice as it is at 0 K, whether or not that survives to this temperature.", "The force constants were fitted to the forces in 142 randomly displaced supercells, with Born charges found by perturbation theory with r²SCAN.", "The strongest bonds set the cubic forces' share, which says little of a loosely held atom.", "The carriers' medians are weighted by the heat that each mode carries, and that of the free path needn't be the product of the other two. These medians follow whichever modes still carry the heat, so more scattering can raise them.", "Branches are counted from the lowest at each wavevector.", "The phonons' mesh has 990 wavevectors, and a listed mode's share of the heat is that of all its equivalent wavevectors together. The modes nearest Γ also stand for the longer waves that the mesh misses, so their shares, and those of the lowest frequencies, depend on the mesh.", "The grains' walls are taken to scatter every phonon.", "Wavevectors q are in the reciprocal axes of the conventional cell.", "The remaining notes are on the crystal's structure and ground state.", "The gap in r²SCAN is typically 20 to 30% too narrow, by our tests."], "structure": {"cell": {"a": 8.885, "b": 5.502, "c": 4.856}, "sites": [["Si", "8b", 0.1768, 0.1506, 0], ["O", "4a", 0, 0.2108, 0.0513], ["N", "8b", 0.2183, 0.1241, 0.6552]], "relaxed_in": "r²SCAN", "starting_structure": "a measured one from the Crystallography Open Database"}, "values": {"conductivity_W_per_m_K": 91, "conductivity_by_axis_W_per_m_K": {"a": 77, "b": 97, "c": 100}, "isotopically_pure_conductivity_W_per_m_K": 93, "conductivity_in_100_nm_grains_W_per_m_K": 34, "lattice_thermal_diffusivity_mm2_per_s": 48, "isochoric_heat_capacity_MJ_per_m3_K": 1.9, "heat_carriers": {"median_free_path_nm": 220, "median_speed_km_per_s": 5.4, "median_lifetime_ps": 37, "percent_of_heat_capacity_that_carries_half_the_heat": 1.6}, "frequency_below_which_heat_is_carried_cm-1": {"50%": 121, "90%": 321}, "percent_of_heat_by_frequency_cm-1": {"0 to 50": 13, "50 to 100": 28, "100 to 150": 21, "150 to 200": 15, "200 to 250": 7, "250 to 300": 5, "300 to 350": 3, "350 to 400": 3, "over 400": 5}, "percent_of_heat_by_branch": {"1": 29, "2": 36, "3": 14, "4": 3, "5": 3, "6": 2, "7 to 30": 12}, "modes_that_carry_the_most_heat": [{"branch": 2, "at": "q = (0, 0, 1/11)", "equivalent_wavevectors": 2, "frequency_cm-1": 43, "speed_km_per_s": 6.8, "lifetime_ps": 450, "percent_of_heat": 2.6}, {"branch": 2, "at": "q = (0, 1/9, 0)", "equivalent_wavevectors": 2, "frequency_cm-1": 49, "speed_km_per_s": 7.1, "lifetime_ps": 360, "percent_of_heat": 2.6}, {"branch": 1, "at": "q = (1/5, 0, 1/11)", "equivalent_wavevectors": 4, "frequency_cm-1": 58, "speed_km_per_s": 6.1, "lifetime_ps": 210, "percent_of_heat": 2.0}, {"branch": 1, "at": "q = (0, 1/9, 0)", "equivalent_wavevectors": 2, "frequency_cm-1": 36, "speed_km_per_s": 5.3, "lifetime_ps": 460, "percent_of_heat": 1.9}, {"branch": 1, "at": "q = (1/5, 1/9, 1/11)", "equivalent_wavevectors": 8, "frequency_cm-1": 68, "speed_km_per_s": 5.7, "lifetime_ps": 130, "percent_of_heat": 1.8}, {"branch": 1, "at": "q = (0, 1/9, 1/11)", "equivalent_wavevectors": 4, "frequency_cm-1": 47, "speed_km_per_s": 5.2, "lifetime_ps": 260, "percent_of_heat": 1.7}, {"branch": 2, "at": "q = (1/5, 1/9, 0)", "equivalent_wavevectors": 4, "frequency_cm-1": 61, "speed_km_per_s": 6.0, "lifetime_ps": 180, "percent_of_heat": 1.7}, {"branch": 2, "at": "q = (0, 1/9, 1/11)", "equivalent_wavevectors": 4, "frequency_cm-1": 61, "speed_km_per_s": 6.5, "lifetime_ps": 160, "percent_of_heat": 1.6}], "heat_capacity_weighted_anharmonic_linewidth_percent_of_frequency": 0.35, "cubic_forces_at_classical_thermal_displacements_percent_of_harmonic": 11, "four_phonon_percent_of_heat_carrying_phonons_scattering": 5, "tunnelling_percent_of_conductivity": 0}, "ground_state": {"method": "r²SCAN", "program": "dft", "energy_above_hull_meV_per_atom": 0, "magnetic_order": "none"}, "notes_on_the_results": {"notes": ["The conductivity would be 6% higher without four-phonon scattering, and 2% lower in the relaxation-time approximation.", "Our own correction for the longest sound waves, which phono3py's mesh samples poorly, gives 12% of the conductivity.", "A separate calculation of its harmonic spectrum, by frozen waves, found no imaginary mode at its own wavevectors."]}, "run_times": {"this_property": ["Drawing of randomly displaced supercells: 2 s on 4 vCPUs (AMD EPYC).", "r²SCAN single point, 14 runs (50 atoms): from 9 s to 15 s (both of those: 12 k-points) on 16 vCPUs, summing to 2.5 min.", "r²SCAN single point, 132 runs: from 9 s (30 atoms, 2×2×2 k-mesh) to 39 s (50 atoms, 9 k-points) on 4 vCPUs (Intel Xeon), summing to 52 min.", "r²SCAN DFPT permittivity and Born charges with their ground state (10 atoms, 72 k-points, 288-point k-mesh for the field's response in a reduced basis): 73 s on 4 vCPUs (AMD EPYC).", "phono3py and FourPhonon, phonon Boltzmann transport with three-phonon scattering and randomly sampled four-phonon processes, after a fit of force constants to given forces (10 atoms, 990 three-phonon q-points): 3.9 min on 16 vCPUs (AMD EPYC).", "Together these used 5.2 vCPU-hours."]}}